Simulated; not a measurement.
{"formula": "BaMg2Zr2O7", "space_group": "I4/mmm", "property": "band gap under pressure", "method": {"name": "r²SCAN, from cells of slightly less and more volume with the shape and atoms relaxed, at 0 K", "program": "dft", "known_error": "In our tests of r²SCAN on nine mostly stiff crystals without moments, the gap's dE/d ln V was on average 1.0 eV from the measured one and its dE/dP 7 meV per GPa, though a soft crystal's error per GPa can be many times that."}, "notes": ["The remaining notes are on the crystal's structure and ground state.", "The gap in r²SCAN is typically 20 to 30% too narrow, by our tests."], "structure": {"cell": {"a": 4.188, "c": 17.601}, "sites": [["Ba", "2a", 0, 0, 0], ["Mg", "4d", 0, 0.5, 0.25], ["Zr", "4e", 0, 0, 0.382], ["O", "2b", 0, 0, 0.5], ["O", "4e", 0, 0, 0.2624], ["O", "8g", 0, 0.5, 0.1228]], "relaxed_in": "r²SCAN", "starting_structure": "a calculated one from the Alexandria database"}, "values": {"gap_slope_with_pressure_meV_per_GPa": 14.5, "gap_slope_with_log_volume_eV": -2.25, "least_direct_gap_slope_with_log_volume_eV": -1.33, "hydrostatic_bulk_modulus_GPa": 155}, "ground_state": {"method": "r²SCAN", "program": "dft", "energy_above_hull_meV_per_atom": 68, "band_gap_eV": 3.69, "magnetic_order": "none"}, "notes_on_the_results": {"notes": ["With 2% less and more volume (steps of 0.02 in ln V), and the shape and atoms relaxed, the pressure changes by +3.22 and −2.97 GPa, which is a bulk modulus of 155 GPa. Each 1% of volume changes a by 0.27% and c by 0.46%.", "The r²SCAN gap changes by +44 meV when squeezed and by −45 meV when stretched, so dE/d ln V is −2.25 eV and dE/dP is 14.5 meV per GPa.", "The least direct gap changes by +25 meV when squeezed and by −28 meV when stretched, so its dE/d ln V is −1.33 eV and its dE/dP is 8.6 meV per GPa."]}, "run_times": {"this_property": ["r²SCAN relaxation in a fixed cell, 5 runs (12 atoms, 243 k-points): from 5 s (1 step) to 9 s (3 steps) on 16 vCPUs (Intel Xeon), summing to 37 s.", "r²SCAN single point with band energies, 3 runs (12 atoms, 64 k-points, bands at 40 k-points): 12 to 17 s each on 4 vCPUs (Intel Xeon), summing to 45 s.", "Together these used 13 vCPU-minutes."]}}